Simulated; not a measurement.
{"property": "capture of carriers at a defect's level", "host": "diamond", "formula": "C", "space_group": "Fd-3m", "defect": "Be on a site of C next to a vacancy of C", "symbol": "Be_C–v_C", "level": "(+1/0)", "series": ["Capture at the levels of Be_C–v_C in diamond", "Capture at the (+1/0) level of Be_C in diamond, alone and with a neighbouring defect", "Capture at the (+1/0) level of v_C in diamond, alone and with a neighbouring defect"], "method": "Every value is calculated by DFT, and not measured, in our plane-wave PAW DFT code. Each is under its method's name: the screened hybrid HSE06; DD-r²SCAN, which is r²SCAN with a share of 1/ε∞ = 0.173 of unscreened exact exchange; the middle-range hybrid HISS; or plain r²SCAN, whose gap is too narrow. The cell has 216 sites, on r²SCAN's lattice, with a shifted 2×2×2 k-mesh and smooth cutoffs centred on 390 eV (HSE06, DD-r²SCAN, HISS and r²SCAN). Each charge's start came from a search of many sites, shapes and spins in r²SCAN and HSE06, on an earlier build. HSE06 relaxed those starts. To find two states that a downhill path joins, one charge's structure is then given the other charge and relaxed. Each method relaxed both states at those spins, and followed each along the line through the minima, with closed shells kept unpolarised. Lower electronic states were searched for at both minima's structures, and not at the other points. The points take a looser SCF tolerance than the default, which moved a test's energy by under 0.2 meV. Where the carrier leaves its orbital on the defect, the difference of the two curves is extended as a straight line. Levels have Kumagai and Oba's correction (Phys. Rev. B 89, 195205), and count from that method's own band edges. Cross-sections follow Alkauskas, Yan and Van de Walle (Phys. Rev. B 90, 075202), on each method's anharmonic curves. All take HSE06's electron–phonon coupling with the bands within 26 meV of the edge, uncorrected for the cell's charge, and a point charge's Sommerfeld factor at HSE06's harmonic mean mass. That analysis is by our own code. There is no spin–orbit coupling, dispersion term, vibrational entropy or narrowing of the gap by vibrations.", "lab_check": {"result": "This kind missed most of the marks that were set before it was compared with measurements. Only its levels passed. The figures are HSE06's, mostly for Si, Ge and GaN, and no gate oxide or silicon nitride was checked.", "levels": "Passed in HSE06 and DD-r²SCAN, and missed in the other two. 55 of 57 were found, and missed by 0.13 eV on average (10% of the gap), and by up to 0.67. DD-r²SCAN's missed by 0.13, HISS's by 0.18 and r²SCAN's by 0.28. Differences within a host missed by 0.14 eV, which is 90% of their mean size, though those over 0.2 eV had the right sign in 93% of pairs. The only three in oxides (Ga₂O₃ and ZnO) were all about 0.4 eV too shallow (34 to 71% of their depth). HSE06's gaps of GaN and AlN are 8% too narrow, and the other hybrids' 5 to 16% too wide. Oxides' gaps may be further off.", "relaxation_energies": "Missed. 20 were too large by 0.17 eV on average (53% of the measured mean), as an offset and not a factor, and the other hybrids' were larger still. In GaN about 0.07 eV of that comes from how the measured ones are defined. Changes within a host were good to 28%, and those over 0.1 eV had the right sign in 96% of pairs. Ten phonon energies were 37% too low, largely as they leave out the ions beyond the cell.", "light": "Missed. All 16 energies were too low, by 0.45 eV on average (17%; DD-r²SCAN's missed by 12% and HISS's by 11%) and by up to 1.3 in ZnO, though changes over 0.2 eV within a host all had the right sign. Ten widths in GaN were within 11% on average, but their order was unreliable.", "cross_sections": "Missed badly. 30 of 44 got a value. The 16 that release under three times their relaxation energy were off by a median factor of 10, and by up to 10⁵. The other 14 were off by a median factor of about 6,000, and by up to 10¹⁰ or more, nearly all too low, as were all 7 at attractive centres.", "barriers": "Missed. The cross-sections' own had a value for only 11, which missed by 0.02 eV on average, or as much as their size. Of the 16 classical barriers on the curves, 8 were under 0.1 eV, and the rest were 0.12 to 2.3 eV. So a high barrier or a small cross-section here doesn't show that the real capture is slow."}, "known_error": "A random sample, of 69 levels of 25 defects, was repeated in HSE06 in a cell about twice as large, at one k-point. In gaps over 2 eV the levels moved by 0.3% of the gap on average, the relaxation energies by 1.5% of their mean and the barriers by 5% of theirs. In narrower gaps those were 1.3%, 7% and 27%, the last mostly in a few cases. Cross-sections typically moved under twofold, but at worst by over 10⁵ (in Ge). By the later, fuller set of those repeats, about one in nine distances between the minima, and one in seven Huang–Rhys factors, moved by 10% or more. Searching 26 crossings in all coordinates changed their barriers by about 20% of their mean, and lowered 5 by over 0.1 eV. In a small cell, VASP's HSE06 repeated 172 sums of the two relaxation energies to 0.3% of their mean in the wider gaps, and to 0.5% in the narrower. In one more it ended in another electronic state, and was 55% higher. A barrier that rests on an extended curve is rough. Searching 61 defects again, with three times the random moves, found a lower state at 7 of their 183 stable charges (4%).", "definitions": "Q is the mass-weighted distance along the straight line from the higher charge's minimum (x = 0) to the lower's (x = 1). A charge's relaxation energy is its energy at the other's structure above its own minimum. Its phonon energy is from the cell's curvature along Q about that minimum, and its Huang–Rhys factor counts the phonons in its relaxation. A barrier on the curves is the least classical energy at which the two states meet, with the carrier at its band's edge. Tunnelling or a crossing off the line can make a real activation energy far lower, and a repulsive centre's field adds to it. Marcus's is (released − λ)²/4λ, for the mean relaxation energy λ, where the two are within twofold. A capture is inverted if it releases more than the final charge's relaxation energy. Light's energies are vertical ones, between the level and that band's edge. They're given where they lie in the gap and both charges keep the carrier on the defect, and don't show that it glows. A width is at half height, for a Gaussian. It takes one vibration along the line for all those in the cell, and so is narrower than they would give wherever soft and stiff ones both take part. A cross-section is for direct capture by many phonons alone, into one final structure, and is the coefficient over √(3kT/m), with the density-of-states mass. It leaves out capture through excited or hydrogen-like states, other vibrations, Auger capture and light, so a real one can be far larger. The carrier is taken to be in its band, though many oxides trap holes by themselves. A host's atom between the sites, with an empty site beside it, has sometimes just swung aside by about 1 Å, with its bonds whole. A small v is a vacancy.", "notes_with_values_in_HSE06_unless_they_name_another_method": ["Some of these results are doubtful; see the notes after them."], "band_gap_eV": {"HSE06": 5.29, "DD-r²SCAN": 5.59, "HISS": 6.02, "r²SCAN": 4.36}, "level_above_valence_band_eV": {"HSE06": 0.05, "DD-r²SCAN": 0.12, "HISS": 0.2, "r²SCAN": -0.26}, "distance_between_the_minima_u½Å": {"HSE06": 0.57, "DD-r²SCAN": 0.57, "HISS": 0.68, "r²SCAN": 0.44}, "longest_move_of_an_atom_Å": {"HSE06": 0.11, "DD-r²SCAN": 0.12, "HISS": 0.17, "r²SCAN": 0.06}, "states": [{"charge": 1, "net_spin_μB": 1, "structure_in_HSE06": "One Be lies about midway between a 4-fold site of C and a 4-fold site of C, both empty, with 6 C at 1.91 to 2.13 Å.", "relaxation_energy_eV": {"HSE06": 0.16, "DD-r²SCAN": 0.16, "HISS": 0.22, "r²SCAN": 0.11}, "phonon_energy_meV": {"HSE06": 64, "DD-r²SCAN": 65, "HISS": 65, "r²SCAN": 79}, "Huang_Rhys_factor": {"HSE06": 2.6, "DD-r²SCAN": 2.5, "HISS": 3.4, "r²SCAN": 1.4}}, {"charge": 0, "net_spin_μB": 0, "structure_in_HSE06": "One Be lies about midway between a 4-fold site of C and a 4-fold site of C, both empty, with 6 C at 1.98 Å.", "relaxation_energy_eV": {"HSE06": 0.17, "DD-r²SCAN": 0.18, "HISS": 0.24, "r²SCAN": 0.14}, "phonon_energy_meV": {"HSE06": 68, "DD-r²SCAN": 69, "HISS": 69, "r²SCAN": 81}, "Huang_Rhys_factor": {"HSE06": 2.6, "DD-r²SCAN": 2.6, "HISS": 3.5, "r²SCAN": 1.8}}], "electron_capture": {"reaction": "Be_C–v_C(+1) + e⁻ → Be_C–v_C(0)", "centre": "attractive", "energy_released_eV": {"HSE06": 5.24, "DD-r²SCAN": 5.46, "HISS": 5.82, "r²SCAN": 4.62}, "barrier_rests_on_an_extended_curve_in": "HSE06, DD-r²SCAN and HISS", "barrier_on_the_curves_eV": {"HSE06": "over 2.5", "DD-r²SCAN": "over 2.5", "HISS": "over 2.5", "r²SCAN": "over 2.5"}, "Marcus's_barrier_eV": {"HSE06": "over 2.5", "DD-r²SCAN": "over 2.5", "HISS": "over 2.5", "r²SCAN": "over 2.5"}, "emitted_light_eV": {"HSE06": 5.07, "DD-r²SCAN": 5.28, "HISS": 5.58}, "its_width_at_0_K_eV": {"HSE06": 0.25, "DD-r²SCAN": 0.26, "HISS": 0.29}, "doubts_on_the_cross_section": "In HSE06 the capture releases over three times its relaxation energy, where one vibration gives far too little, and other routes usually take over. An attractive centre often captures much faster through its hydrogen-like states.", "direct_multiphonon_cross_section_at_300_K_cm²": {"HSE06": "under 1e-24", "DD-r²SCAN": "under 1e-24", "HISS": "under 1e-24", "r²SCAN": "under 1e-24"}, "in_HSE06": {"coupling_eV_per_u½Å": 0.039, "coupling_taken_at": "Be_C–v_C(0)", "Sommerfeld_factor_at_300_K": 17.0}}, "hole_capture": {"reaction": "Be_C–v_C(0) + h⁺ → Be_C–v_C(+1)", "centre": "neutral", "energy_released_eV": {"HSE06": 0.05, "DD-r²SCAN": 0.12, "HISS": 0.2, "r²SCAN": -0.26}, "barrier_on_the_curves_eV": {"HSE06": 0.02, "DD-r²SCAN": 0.0, "HISS": 0.0}, "Marcus's_barrier_eV": {"HSE06": 0.02, "DD-r²SCAN": 0.0, "HISS": 0.0, "r²SCAN": 0.29}, "absorbed_light_that_frees_the_carrier_eV": {"HSE06": 0.23, "DD-r²SCAN": 0.3, "HISS": 0.44}, "direct_multiphonon_cross_section_at_300_K_cm²": {"HSE06": 3e-17, "DD-r²SCAN": 6.5e-17, "HISS": 9.8e-17, "r²SCAN": 2.5e-22}, "its_range_among_the_hybrids_in_decades": 0.5, "in_HSE06": {"coupling_eV_per_u½Å": 0.0094, "coupling_taken_at": "Be_C–v_C(+1)", "Sommerfeld_factor_at_300_K": 1.0, "coefficient_at_300_K_cm³_per_s": 4.5e-10, "cross_section_cm²": {"150 K": 4.4e-17, "450 K": 2.2e-17}, "its_activation_energy_near_300_K_eV": -0.02}}, "agreement_between_methods": {"the_level_lies": {"in the gap's lower half": "HSE06, DD-r²SCAN and HISS", "outside the gap": "r²SCAN"}, "the_lower_barrier_on_the_curves_is": {"the hole's": "HSE06, DD-r²SCAN, HISS and r²SCAN"}, "the_electron's_capture_is": {"inverted": "HSE06, DD-r²SCAN, HISS and r²SCAN"}, "the_hole's_capture_is": {"not inverted": "HSE06, DD-r²SCAN, HISS and r²SCAN"}, "range_of_λ_among_the_hybrids_as_percent_of_its_mean": 33}, "atoms_in_HSE06": {"orbital_that_takes_the_carrier": "By Löwdin's projections at x = 0.5 and one k-point, which can make like atoms differ, it has 35% on C6 (mostly p), 8% on C3 (mostly p), 7% on C4 (mostly p), 6% on C5 (mostly p) and 6% on Be1 (mostly p), and 7% on the half of the atoms that is furthest from the defect.", "bonds_and_near_distances_that_change_most_Å_from_+1_to_0": ["Be1–C6 2.134 → 1.984", "C5–Be1 2.065 → 1.984", "C4–Be1 2.065 → 1.984", "C1–Be1 1.910 → 1.984", "C2–Be1 1.910 → 1.983", "C7–C6 1.493 → 1.528"], "columns": "atom | place at x = 0, in Å from the defect's middle | move to x = 1, in Å | moments at x = 0 and 1, in μB", "nearest_atoms": ["Be1 | 0.00 0.00 0.00 | -0.07 -0.06 0.07 | 0.09 0.00", "C1 | 1.30 1.27 0.58 | -0.01 0.01 0.01 | 0.14 0.21", "C2 | -0.58 1.27 -1.30 | -0.01 0.01 0.01 | 0.14 0.21", "C3 | 1.33 -0.59 -1.33 | -0.04 0.00 0.04 | 0.25 0.21", "C4 | -1.44 -1.41 -0.45 | 0.02 -0.01 0.00 | -0.08 -0.21", "C5 | 0.45 -1.41 1.44 | 0.00 -0.01 -0.02 | -0.08 -0.21", "C6 | -1.47 0.46 1.47 | 0.05 -0.01 -0.05 | 0.14 -0.21", "C7 | -2.28 -0.51 2.28 | 0.01 0.01 -0.01 | 0.01 -0.01"]}, "curves_in_HSE06": {"columns": "x | Q in u½Å | the cell's energy in eV above its own minimum, of Be_C–v_C(+1) | of Be_C–v_C(0). Brackets mark a point that the curve leaves out, as one charge's electrons are changing their state there or before it, and a dash one that wasn't obtained.", "points": ["-3.94 | -2.26 | 2.614 | (3.721)", "-2.94 | -1.69 | 1.414 | 2.487", "-1.94 | -1.11 | 0.604 | 1.403", "-0.93 | -0.53 | 0.138 | 0.625", "0.00 | 0.00 | 0.000 | 0.174", "0.25 | 0.14 | 0.010 | 0.099", "0.50 | 0.29 | 0.040 | 0.044", "0.75 | 0.43 | 0.091 | 0.011", "1.00 | 0.57 | 0.163 | 0.000", "1.89 | 1.08 | (0.286) | 0.149", "2.76 | 1.58 | – | 0.627", "3.56 | 2.04 | – | 1.435", "4.34 | 2.49 | – | 2.634"]}, "host_crystal": {"primitive_cell_Å": ["0.0000 1.7799 -1.7799", "-1.7799 -1.7799 0.0000", "0.0000 1.7799 1.7799"], "supercell_matrix": [[-3, 0, 3], [-3, 0, -3], [-3, -6, -3]], "nearest_image_Å": 10.7, "means_over_directions_in_r²SCAN": {"optical_permittivity": 5.78, "static_permittivity": 5.78}, "masses_of_one_band_and_valley_in_HSE06": {"electron": {"density_of_states": 0.48, "harmonic_mean": 0.37}, "hole": {"density_of_states": 0.61, "harmonic_mean": 0.33}}}, "notes_on_the_results": {"notes_with_values_in_HSE06_unless_they_name_another_method": ["In r²SCAN the level lies outside the gap, so one of the two charges would give up its carrier to a band."]}, "run_times": ["HSE06 relaxation and search for lower electronic states in our DFT code, 3 runs (215 atoms): 28 to 54 s each on one H100.", "HSE06 in our DFT code: both charges' relaxations, the points of both curves, and the searches for lower electronic states (215 atoms): 263 s on one H100.", "HSE06 relaxation of the perfect supercell, and band edges in the primitive cell, in our DFT code (216 atoms): 9 s on one H200.", "HSE06 electron–phonon couplings with the band edges in our DFT code (215 atoms): 142 s on one H100.", "DD-r²SCAN in our DFT code: both charges' relaxations, the points of both curves, and the searches for lower electronic states (215 atoms): 286 s on one H100.", "DD-r²SCAN relaxation of the perfect supercell, and band edges in the primitive cell, in our DFT code (216 atoms): 15 s on one H200.", "HISS in our DFT code: both charges' relaxations, the points of both curves, and the searches for lower electronic states (215 atoms): 313 s on one H100.", "HISS relaxation of the perfect supercell, and band edges in the primitive cell, in our DFT code (216 atoms): 27 s on one H200.", "r²SCAN in our DFT code: both charges' relaxations, the points of both curves, and the searches for lower electronic states (215 atoms): 1,766 s on 32 vCPUs (AMD EPYC 9755).", "r²SCAN relaxation of the perfect supercell, and band edges in the primitive cell, in our DFT code (216 atoms): 27 s on 32 vCPUs (Intel Xeon)."]}